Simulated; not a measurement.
{"formula": "Sr3In2P4", "space_group": "Pnnm", "property": "point defect", "of": {"defect": "P vacancy", "site": ["P", "4g", 0.2388, 0.5676, 0]}, "method": {"name": "r²SCAN+rVV10 supercell at one k-point, searched from several starting structures in PBEsol, corrected for its size, and set against HSE06's band edges", "program": "VASP 6.6.1, with our DFT code for the band edges and the permittivity, and pydefect 0.10.1 for the correction", "known_error": "Seven anion vacancies' levels were 0.6 eV from measured ones on average; formation energies were 0.5 eV off for Schottky and Frenkel pairs, nearly all in halides, and a like calculation of neutral oxygen vacancies was 0.8 eV off."}, "notes": ["Charges from +3 to −1 were calculated, in a supercell of 72 atoms whose images lie 11.0 Å apart. There, at one mean-value k-point, away from Γ, VASP relaxed eleven defect structures with PBEsol, and then, with r²SCAN+rVV10, the best at each charge that the defect held. A relaxation stops, often at its first step in the second functional, once it is predicted to gain under 4 meV more in the first or 8 meV in the second, and that gain is counted. One that runs out of steps may have up to 50 meV left. The size correction (after Kumagai and Oba) uses a static permittivity of 14.8 to 17.5 by axis. Of two sites it is on the one that is lowest at a charge of +3, by 0.23 eV in PBEsol. Its other charges were started only there, and on another site its levels may differ."], "caution": "Some of these results are doubtful; see the notes after them.", "values": {"host_band_gap_eV": 1.33, "stable_charges": null, "transition_levels": [{"charges": "+1/0", "above_valence_band_eV": null, "below_conduction_band_eV": null}, {"charges": "0/-1", "above_valence_band_eV": null, "below_conduction_band_eV": null}], "formation_energy_with_fermi_level_at_valence_band_top_eV": {"+3": 1.42, "+2": 0.88, "+1": 0.45, "0": null, "-1": 2.46}, "formation_energy_with_fermi_level_in_mid_gap_eV": null, "growth_for_these_energies": {"favours_the_defect": "most", "chemical_potentials_from_elements_at_0_K_eV": {"P": -0.87}, "in_equilibrium_with": ["solid SrIn₂P₂ from the Materials Project", "solid Sr₃InP₃ from the Materials Project"]}, "opposite_growth": {"chemical_potentials_from_elements_at_0_K_eV": {"P": -0.26}, "in_equilibrium_with": ["solid SrIn₂P₂ from the Materials Project", "solid SrP₃ from the Materials Project"], "adds_to_formation_energy_eV": 0.61}, "unpaired_electrons": {"+1": 0, "0": 1, "-1": 0}}, "structure": {"cell": {"a": 6.849, "b": 16.289, "c": 4.297}, "sites": [["Sr", "2a", 0, 0, 0], ["Sr", "4g", 0.2883, 0.1985, 0], ["In", "4g", 0.1341, 0.4146, 0], ["P", "4g", 0.2388, 0.5676, 0], ["P", "4g", 0.2453, 0.8339, 0]], "relaxed_in": "r²SCAN+rVV10", "starting_structure": "a calculated one from the Materials Project"}, "ground_state": {"method": "r²SCAN+rVV10", "program": "our DFT code", "energy_above_hull_meV_per_atom": 0, "magnetic_order": "none"}, "notes_on_the_results": {"notes": ["Aligned by the mean electrostatic potential, HSE06's valence-band top lies 0.27 eV below r²SCAN+rVV10's, and its conduction-band bottom 0.09 eV above r²SCAN+rVV10's, whose gap is 0.97 eV with the supercell's settings. Unless it is said below, a deep level stays put while those edges move, so its depth changes by that edge's shift.", "The charges' crossing (+1/−1) lies 1.00 eV above the valence-band top.", "At a charge of +1, its 2 nearest In (at first 2.58 Å away) move about 0.15 Å inwards, and its 4 nearest Sr (at first 3.01 to 3.03 Å away) move about 0.05 Å outwards. At a charge of −1, its 2 nearest In (at first 2.58 Å away) move about 0.3 Å inwards, and its 4 nearest Sr (at first 3.01 to 3.03 Å away) move by under 0.05 Å on average. At a charge of 0 the defect has the localised electron. 24% of its orbital is on one In, with 20% on another In and 29% in all on four P, up to 5.3 Å away. The first In's 3 bonds to P, of 2.57 to 2.66 Å, lengthen by between 0.02 and 0.05 Å.", "The following capture's numbers are only for information, and aren't settled, since the energy of one of its two charges isn't. At a charge of 0 the defect can capture a hole from the valence-band top, which frees 0.81 eV. The atoms then move, by 3.9 amu^½ Å in mass-weighted distance, and give 0.35 eV to phonons, so the emission peaks at 0.46 eV. Of that relaxation, 0.08 eV is the correction for the cell's size, mostly for the ions' polarisation beyond it. The motion and its forces are only those within the cell. By the forces that set off that motion, the phonons' mean energy is 21 meV, and so the Huang–Rhys factor is 17. That makes the band 0.20 eV wide at half its height in the cold, and 0.33 eV at 300 K. The two states' parabolas cross 0.15 eV up, which is the classical barrier to capture without light. Any error in HSE06's gap passes into these energies.", "At a charge of 0 the electron is loosely trapped. In our tests such ones came out up to 1.1 eV deeper than in HSE06, so that charge's energy and levels aren't settled. That charge may be the lowest in mid-gap, so the energy there isn't settled.", "These numbers aren't settled, and are only for information. The charges that came out stable are +1, 0 and −1. With the Fermi level at the valence-band top, the formation energy came out at 1.26 eV at a charge of 0. A localised carrier's energy is from an orbital of the distorted cell without it, and moves with its band edge from r²SCAN to HSE06. Counted from the valence-band top, the runs put the level (+1/0) at 0.81 eV and the level (0/−1) at 1.20 eV. In mid-gap the formation energy came out at 1.12 eV.", "At a charge of +3 and +2, where it isn't stable, the last carriers may be the band's own, which only so small a cell holds near the defect.", "The remaining notes are on the crystal's structure and ground state.", "Learned potentials relaxed some other structures of this formula and put them higher, and DFT didn't calculate them, so one may still be lower.", "At its size, the gap in r²SCAN+rVV10 is typically 20 to 40% too narrow, by our tests, and can be under half the real one."]}, "run_times": {"this_property": ["Our DFT code, r²SCAN single point, 2 runs (18 atoms): 14 s (24 k-points) and 25 s (84 k-points) on 4 vCPUs (AMD EPYC).", "Our DFT code, r²SCAN single point with band energies (18 atoms, 24 k-points, bands at 44 k-points): 10 s on 16 vCPUs (AMD EPYC).", "Our DFT code, r²SCAN single point with band energies (18 atoms, 24 k-points, bands at 4 k-points): 10 s on 4 vCPUs (AMD EPYC).", "Our DFT code, HSE06 single point (18 atoms, 30 k-points): 86 s on 32 vCPUs (AMD EPYC).", "Our DFT code, r²SCAN single point with band energies (18 atoms, 64 k-points, bands at 4 k-points): 21 s on 4 vCPUs (AMD EPYC).", "Our DFT code, r²SCAN DFPT Γ-point phonons, permittivity and Born charges with their ground state (18 atoms, 48 k-points, 234-point k-mesh for the density and further k-points of its own for the field's response): 3.0 min on 16 vCPUs (AMD EPYC).", "pydefect, finite-size charge corrections, 17 runs: 2 to 3 s each on 4 vCPUs, summing to 38 s.", "Its runs, timed or not, include those on the perfect crystal, and any on an element, but not those behind its hull of competing phases."]}}